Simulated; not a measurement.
{"formula": "SrAgGaSn2", "space_group": "I-4m2", "property": "relaxed structure and formation energy", "method": {"name": "r²SCAN", "program": "dft", "known_error": "On alloys and other crystals with few anions or none in our tests, it missed measured formation enthalpies by 0.05 eV per atom and volumes by 1.5% on average. Its competing phases and elements may have used any of our builds. Put on one zero, their energies agreed within 0.13 meV per atom in nine of ten, but about one magnetic run in fifty ended in another state."}, "notes": ["A learned potential took the relaxation's first steps, and DFT finished it. No distortion of lower symmetry was looked for, except any that an order of spins or orbitals brings, so the crystal may be unstable against one.", "The values with spin–orbit coupling rest on a further run, with no atom moved. All the others leave it out.", "The hull is built from a list of measured and predicted phases of these elements, in the same method. Most of those were relaxed by a learned potential and then loosely by DFT, which in a few left the potential's cell as it was.", "In our tests the cohesive energies of 22 transition metals missed by 0.4 eV per atom on average, and a compound carries its elements' errors in proportion.", "The states at the Fermi level are averaged over about 0.1 eV.", "The formation energy is relative to fcc Sr (ferromagnetic in r²SCAN, unlike the real metal; the moments lower that metal by about 8 meV per Sr atom), fcc Ag, α-Ga and grey Sn.", "Our list of phases has no other structure of this formula, so none was compared.", "r²SCAN puts grey tin, the reference for Sn, about 0.1 eV per atom too far below white tin, the metal (against the real difference in Mehl et al., arXiv:2010.07168). So a metal's formation energy can be about 0.1 eV too high for each Sn atom, as our fit to measured intermetallics also finds, with a wide scatter. That changes its energy above the hull only where elemental Sn is a competing phase."], "values": {"formation_energy_eV_per_atom": -0.339, "energy_above_hull_meV_per_atom": 62, "cohesive_energy_eV_per_atom": 3.14, "band_gap_eV": 0.0, "states_at_fermi_level_per_eV_per_atom": 0.24, "unenhanced_sommerfeld_coefficient_mJ_per_K2_per_mol_of_atoms": 0.56, "density_g_per_cm3": 6.38, "volume_Å3_per_atom": 26.18, "magnetic_order": "none", "formation_energy_with_spin_orbit_eV_per_atom": -0.34, "band_gap_with_spin_orbit_eV": 0.0, "states_at_fermi_level_with_spin_orbit_per_eV_per_atom": 0.24, "dimensions_of_bonding": 3, "is_polar": false, "nearest_neighbours_Å": {"Ag–Sn": 2.8, "Ga–Sn": 2.8, "Sr–Sn": 3.67}, "neighbours": {"Sr": "8 Sn at 3.67 Å, 4 Ag at 3.72 Å and 4 Ga at 3.72 Å [2 more Sn at 4.28 Å]", "Ag": "4 Sn at 2.80 Å, 4 Ga at 3.39 Å and 4 Sr at 3.72 Å", "Ga": "4 Sn at 2.80 Å, 4 Ag at 3.39 Å and 4 Sr at 3.72 Å", "Sn": "2 Ag at 2.80 Å, 2 Ga at 2.80 Å, 1 Sn at 2.82 Å and 4 Sr at 3.67 Å [1 more Sr at 4.28 Å]"}, "lowest_mixture_of_other_formulas": [{"formula": "SrAg2Sn2", "space_group": "I4/mmm", "share_of_atoms": 0.5, "formation_energy_eV_per_atom": -0.381, "structure_is_from": "the Materials Project"}, {"formula": "SrGa4", "space_group": "I4/mmm", "share_of_atoms": 0.25, "formation_energy_eV_per_atom": -0.479, "structure_is_from": "the Materials Project"}, {"formula": "SrSn2", "space_group": "P6_3mc", "share_of_atoms": 0.15, "formation_energy_eV_per_atom": -0.604, "structure_is_by_analogy": true}, {"formula": "Sn", "share_of_atoms": 0.1}], "energy_above_that_mixture_meV_per_atom": 62}, "structure": {"cell": {"a": 4.796, "c": 11.382}, "sites": [["Sr", "2a", 0, 0, 0], ["Ag", "2c", 0, 0.5, 0.25], ["Ga", "2d", 0, 0.5, 0.75], ["Sn", "4e", 0, 0, 0.3762]], "relaxed_in": "r²SCAN", "before_relaxation": {"source": "a calculated one from the Alexandria database", "space_group": "I-4m2", "cell": {"a": 4.827, "c": 11.571}, "sites": [["Sr", "2a", 0, 0, 0], ["Ag", "2c", 0, 0.5, 0.25], ["Ga", "2d", 0, 0.5, 0.75], ["Sn", "4e", 0, 0, 0.3764]]}}, "notes_on_the_results": {"notes": ["No moments survive from a start with parallel spins.", "Its electrons could fill whole bands, but these overlap the next by at least 0.83 eV."]}, "run_times": {"relaxation_and_ground_state": ["The learned potential PET-MAD, first guess at the structure, which DFT may not use (5 atoms): 11 s on 4 vCPUs (AMD EPYC).", "r²SCAN single point, 4 runs (5 atoms): from 6 s (243 k-points, light settings) to 15 s (864 k-points) on 4 vCPUs (AMD EPYC), summing to 38 s.", "r²SCAN relaxation (5 atoms, 288 k-points, 4 steps): 14 s on 4 vCPUs (AMD EPYC).", "r²SCAN relaxation (5 atoms, 864 k-points, 5 steps): 12 s on 16 vCPUs (AMD EPYC).", "r²SCAN single point with band energies (5 atoms, 400 k-points, bands at 153 k-points): 22 s on 4 vCPUs (AMD EPYC).", "r²SCAN single point with density of states (5 atoms, 147 k-points, 1,176-point k-mesh for the density of states): 16 s on 4 vCPUs (AMD EPYC).", "r²SCAN+SOC single point with density of states (5 atoms, 147 k-points, 1,176-point k-mesh for the density of states): 19 s on 16 vCPUs (AMD EPYC).", "Together these used 15 vCPU-minutes."]}}